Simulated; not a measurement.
{"step": "Ru(dmpd)2* + O* → Ru(dmpd)* + CH3C(CH2)CHC(CH3)CH2O*", "abbreviations": {"dmpd": "2,4-dimethylpentadienyl, C7H11"}, "face": "Ru(10-11)", "about": "Part of a network of reactions for the thermal atomic layer deposition of Ru on itself. The slab was cut from the crystal at rev-vdW-DF2's lattice (a = 2.711, c = 4.276 Å), and is 6.5 Å thick, with its lowest 50% of atoms held. In rev-vdW-DF2 its surface energy is 10% above that of the lowest face that was tried, (0001). In rev-vdW-DF2's tests of this slab with Cl, CO and an adatom, a finer k-mesh than the energies' moved an energy of adsorption by up to 0.02 eV (1.0%), a wider cell (where the site was the same) by 0.008 eV (0.4%), and more held layers by 0.09 eV (4.8%), where the percentages are of those energies' mean size.", "method": "Plane-wave PAW DFT in our DFT code. rev-vdW-DF2 made the structures and vibrations, from starts that learned potentials proposed, and r²SCAN+rVV10, optB88-vdW and RPBE are single points on those structures. optB88-vdW is close kin to rev-vdW-DF2, so their agreement shows little, and RPBE has no dispersion, so it binds large fragments too weakly. A star marks what is adsorbed. Each fragment is alone in its cell on a clean face, where a film that grows is crowded and rough. Energies are electronic, with no zero-point energy unless they say so. The slab is Ru96, with its lowest 48 atoms held, in a cell of 1.59 nm² by 27.5 Å, with a dipole correction. Its k-mesh is 2×2 shifted for structures and 2×2 shifted for energies, which are extrapolated from a Gaussian smearing of 0.2 eV. Each energy had a search for lower electronic states. rev-vdW-DF2's also tested for a magnet, and the other methods have spin only where it found one. Wavenumbers are with the slab held still, so by the reduced mass the stretch of a bond to one of its atoms is too low, by up to about half where that atom is much the lighter. Reactants and products are each at their lowest found, and apart, from runs that aren't among those timed here. For a metal complex that any cycle doses, a whole silane, H2, O2, O3 and N2O, that is only among the forms in which it lands from the gas. Atoms count as bonded within 1.22 times the sum of their covalent radii plus 0.1 Å, and hollows of different stacking aren't told apart.", "search": "The learned potential PET-MAD began 64 scans, and refined the lowest. Another learned potential climbed from 32 copies of the lowest tops. A second search began from a low pose of Ru(dmpd)2* that DFT had relaxed. DFT tried 6 of the lowest paths, and a lower one may exist. Moves between sites and conformers are taken to be faster than the step. One calculator jumped between all these structures, which is the likely cause of any warning on its trajectory's energy.", "known_errors": ["Against 15 barriers of small molecules on Ru, Rh, Ir and NiAl, derived from measurements (three are those of functionals that match molecular beams, one of them RPBE), the mean absolute error was 0.41 eV (46% of the mean size) in rev-vdW-DF2, 0.50 (55%) in r²SCAN+rVV10, 0.35 (39%) in optB88-vdW and 0.16 (18%) in RPBE. On average rev-vdW-DF2 put the 7 from the gas 0.56 eV (77%) too low, the 5 splittings on the surface 0.29 eV (31%) too low and the 3 recombinations 0.28 eV (22%) too high. In rev-vdW-DF2, 29 differences between them of over 0.2 eV (0.87 on average) were 58% off, and 86% had the right sign. So rev-vdW-DF2 missed our pass mark (0.2 eV and 25%, with differences under 50% off and 85% right in sign). RPBE met it. Trends between faces are barely tested. No measured case had a halogen, a precursor or a large ligand, or was on Mo or a silicide.", "In all 26 whole reactions that were checked against tabulated enthalpies (of metal halides, carbonyls and RuO₄), all four methods put the way from the gaseous precursor to the film too far uphill, by a mean 1.6 to 1.9 eV a molecule (47% to 57% of the mean size). Their spread doesn't show this error, and how it's shared among the steps is unknown.", "A random 162 steps were searched again on PET-MAD alone, about three times as hard and from another seed. In rev-vdW-DF2 its top was over 0.1 eV lower (about 14% of a typical barrier) in 24, and that much higher in 11. Only 10 of the lower ones were converged saddles that lead to the products, and those were at most 0.5 eV lower.", "As a test of the program alone, VASP made r²SCAN+rVV10 single points on the same structures for 1099 steps of smaller fragments without spin. Its barriers differed from our DFT code's by a mean 0.004 eV (0.6% of their mean size), and by at most 0.03."], "outcome": "On the lowest proposed path DFT couldn't converge this step's saddle, so the barrier is only an estimate, which may be too high or too low. The top is no stationary point: DFT relaxed it with its reacting coordinates held where PET-MAD's path was highest, and with springs on any other bond within the adsorbate that was about to part. Its distances from the slab were held too, as a first relaxation slid away from that point or was otherwise unsound. ", "reaction_energy_eV": {"rev-vdW-DF2": -2.71, "r²SCAN+rVV10": -2.99, "optB88-vdW": -2.5, "RPBE": -1.79, "range": "1.20 eV, 48% of their mean size (0.49 eV without RPBE)", "signs": "agree"}, "in_rev-vdW-DF2": {"apart": {"Ru(dmpd)2*": "C to 2 Ru (×2); C to 1 Ru (×2)", "O*": "O to 3 Ru", "Ru(dmpd)*": "Ru to 5 Ru; C to 2 Ru; H to 1 Ru; C to 1 Ru (×3)", "CH3C(CH2)CHC(CH3)CH2O*": "C to 3 Ru; C to 1 Ru (×2); C to 2 Ru; O to 2 Ru"}, "at_the_top": {"bonds_to_the_slab_Å": {"C20–Ru(s)": [2.22, 2.25], "H21–Ru(s)": [1.88], "C23–Ru(s)": [2.41], "C30–Ru(s)": [2.16], "C31–Ru(s)": [2.11, 2.5], "O38–Ru(s)": [1.99, 2.03, 2.08]}, "own_bonds_Å": {"Ru1–C2": 2.16, "Ru1–C5": 2.15, "C2–C5": 1.42, "C5–C6": 1.51, "Ru1–C10": 2.24, "C5–C10": 1.45, "Ru1–C12": 2.3, "C10–C12": 1.41, "Ru1–C13": 2.08, "C12–C13": 1.45, "C12–C16": 1.5, "Ru1–C20": 2.31, "Ru1–H21": 1.88, "C20–H21": 1.25, "Ru1–C23": 2.27, "C20–C23": 1.48, "C23–C24": 1.52, "Ru1–C28": 2.11, "C23–C28": 1.47, "C28–C30": 1.5, "C30–C31": 1.46, "C30–C34": 1.52}, "bader_charge_e": -1.2, "bader_charges_e": {"Ru1": 0.63, "C2": -0.1, "C5": -0.08, "C6": 0.02, "C10": -0.12, "C12": -0.04, "C13": -0.1, "C16": 0.0, "C20": -0.33, "C23": -0.13, "C24": 0.03, "C28": -0.12, "C30": -0.07, "C31": -0.26, "C34": 0.02, "O38": -0.88}, "work_function_eV": {"clean": 5.2, "with_it": 4.2}, "d_band_centre_of_the_bonded_atoms_when_clean_eV": -1.38, "largest_move_of_a_slab_atom_Å": 0.13, "wavenumbers_cm-1": "54i 26 37 44 69 86 95 107 122 138 169 177 190 193 214 220 232 250 279 289 295 326 337 342 361 364 377 399 411 431 438 450 461 465 497 522 534 542 575 583 693 698 750 761 807 831 843 857 897 905 928 937 957 961 974 976 979 995 1001 1006 1009 1011 1016 1029 1050 1108 1131 1177 1225 1230 1264 1285 1298 1304 1341 1342 1345 1348 1352 1360 1400 1409 1413 1414 1415 1426 1426 1428 1429 1436 1468 1481 1484 2511 2746 2880 2882 2883 2923 2941 2947 2949 2954 2968 2978 2987 2987 3001 3007 3011 3014 3036 3041 3085"}}, "notes": ["Ru(dmpd)2* is taken as it lands from the gas, with no full bond from its Ru to the slab. A form with one may be much lower, and may be the one in which it lands on another face.", "Whatever has over nine atoms other than H is in a wider cell than the rest. Each energy is taken against its own cell's clean slab."], "run_times": ["a search for a fragment's poses with the learned potential PET-MAD (133 atoms): 1,386 s on 16 vCPUs (Intel Xeon).", "a search for a step's saddles with the learned potential PET-MAD, 2 runs (134 atoms): 6,361 to 6,686 s each on 16 vCPUs (AMD EPYC).", "rev-vdW-DF2 search for a saddle and its ends in our DFT code, with the learned potential PET-MAD choosing the steps, 2 runs (134 atoms): 10,371 to 13,817 s each on 16 vCPUs (AMD EPYC, Intel Xeon).", "rev-vdW-DF2 relaxation of a slab in our DFT code (96 atoms): 107 s on 16 vCPUs (Intel Xeon).", "rev-vdW-DF2 single point on a slab in our DFT code, with a search for lower electronic states, 3 runs (96 to 134 atoms): 41 to 668 s each on 16 vCPUs (AMD EPYC, Intel Xeon).", "r²SCAN+rVV10 single point on a slab in our DFT code, with a search for lower electronic states, 2 runs (96 to 134 atoms): 284 to 768 s each on 16 vCPUs (AMD EPYC, Intel Xeon).", "optB88-vdW single point on a slab in our DFT code, with a search for lower electronic states, 2 runs (96 to 134 atoms): 58 to 126 s each on 16 vCPUs (AMD EPYC, Intel Xeon).", "RPBE single point on a slab in our DFT code, with a search for lower electronic states, 2 runs (96 to 134 atoms): 48 to 163 s each on 16 vCPUs (AMD EPYC, Intel Xeon).", "searches for saddles and their ends with a learned potential, and not DFT (134 atoms): 28 s on one shared H100.", "rev-vdW-DF2 relaxation of a held top in our DFT code, with the learned potential PET-MAD choosing the steps, 2 runs (134 atoms): 215 to 746 s each on 16 vCPUs (AMD EPYC, Intel Xeon).", "rev-vdW-DF2 force constants of an adsorbate by finite differences in our DFT code, 7 runs (134 atoms): 1,211 to 3,639 s each on 16 vCPUs (AMD EPYC, Intel Xeon)."]}